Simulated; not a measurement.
{"formula": "K2MnI2Br4", "space_group": "C2/m", "property": "band gap", "method": {"name": "HSE06, without phonons or spin–orbit coupling", "program": "dft", "known_error": "In our tests HSE06 and r²SCAN disagreed on which magnets are half-metals, as on Co₂MnSi and Co₂FeSi, and we have no test of one spin's gap against measurement."}, "notes": ["HSE06 exaggerates a metal's splitting of the spins, and can make a half-metal of one that really has no such gap, or no moments.", "The calculation keeps the crystal's symmetry, so it could miss a gap that needs orbitals or charges to order, or atoms to pair.", "The remaining notes are on the crystal's structure and ground state.", "r²SCAN+U+rVV10 can choose the wrong magnetic order, or give one to a crystal that really has none."], "caution": "The crystal's structure or ground state is in some doubt; see the notes after the results.", "structure": {"cell": {"a": 12.163, "b": 7.409, "c": 7.968, "beta": 126.11}, "sites": [["K", "4i", 0.2558, 0, 0.76], ["Mn", "2a", 0, 0, 0], ["I", "4i", 0.2724, 0, 0.3315], ["Br", "8j", 0.041, 0.2371, 0.8206]], "relaxed_in": "r²SCAN+U+rVV10 (U = 1.7 eV on Mn)", "starting_structure": "a calculated one from the Alexandria database"}, "values": {"band_gap_eV": 0.0, "gap_of_one_spin_eV": 3.56, "sizes_of_the_largest_moments_within_atomic_spheres_μB": {"Mn": 3.77, "I": 0.16}}, "ground_state": {"method": "r²SCAN+U+rVV10", "program": "dft", "energy_above_hull_meV_per_atom": 143, "band_gap_eV": 0.0, "band_gap_with_spin_orbit_eV": 0.0, "magnetic_order": "ferromagnetic", "kind_of_order_is_decided_in_this_method": false}, "notes_on_the_results": {"notes": ["The bands touch, cross or nearly do, so any gap is under 0.05 eV.", "The band edges aren't followed once the gap has closed, so how far the bands overlap or have crossed is unknown.", "It is a half-metal in HSE06: the minority spin has a gap of 3.56 eV, with the Fermi level about 0.5 eV above the gap's lower edge.", "In r²SCAN+U+rVV10 it is a half-metal too.", "The remaining notes are on the crystal's structure and ground state.", "The crystal's relaxation began in space group I4/mmm with 9 atoms in the primitive cell, and didn't keep that symmetry.", "The crystal comes out as a metal with its U, which suits insulators: a U favours moments, and an order of charges or orbitals that would open a gap can be missed.", "Spin–orbit coupling takes the ground state's density of states at the Fermi level from 0.08 to 0.11 per eV per atom."]}, "run_times": {"this_property": ["HSE06 single point with band energies (9 atoms, 60 k-points, bands at 5 k-points, spin-polarised): 77 s on 16 vCPUs (Intel Xeon).", "HSE06 single point with band energies (9 atoms, 60 k-points, bands at 5 k-points, spin-polarised): 59 s on 32 vCPUs (Intel Xeon).", "PBEsol+U single point, 2 runs (9 atoms, 2×2×2 k-mesh, spin-polarised): 9 to 10 s each on 4 vCPUs (Intel Xeon).", "PBEsol+U search for the lowest filling of the orbitals (9 atoms, 2×2×2 k-mesh, spin-polarised, light settings): 11 s on 4 vCPUs (Intel Xeon).", "Together these used 54 vCPU-minutes."]}}